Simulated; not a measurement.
{"formula": "K2Au2P2Se6", "space_group": "C2/m", "property": "refractive index and optical absorption", "method": {"name": "r²SCAN+rVV10 by independent particles, moved to HSE06's gap, without excitons, local fields, phonons or spin–orbit coupling", "program": "dft", "known_error": "In our tests on 54 crystals with direct gaps over 1.2 eV, it missed the refractive index measured below the gap by 3% on average, while Abbe numbers were about a quarter too high, and absorption near the edge was often only half the measured."}, "notes": ["Local fields, which are strong in a molecule or a molecular ion, would lower the index most along its bonds, and can halve the birefringence. If p, d or f levels of Au form a band edge, spin–orbit coupling mixes them, which can brighten a weak or forbidden transition, though not one that parity forbids, and can shrink the spread between polarisations.", "The onsets share the error of HSE06's gap. In our tests on 150 semiconductors to which it gave 1 to 4 eV, HSE06 missed the measured gap by 0.3 eV on average, and was up to about 1 eV too narrow in ionic ones.", "Coordinates of k are in the reciprocal axes of the conventional cell.", "The remaining notes are on the crystal's structure and ground state.", "The gap in r²SCAN+rVV10 is typically 20 to 30% too narrow, by our tests."], "caution": "Some of these results are doubtful; see the notes after them.", "structure": {"cell": {"a": 12.111, "b": 7.197, "c": 8.119, "beta": 115.47}, "sites": [["K", "4i", 0.2, 0, 0.7439], ["Au", "4g", 0, 0.2392, 0], ["P", "4i", 0.4767, 0, 0.3498], ["Se", "4i", 0.2822, 0, 0.1941], ["Se", "8j", 0.0759, 0.2463, 0.3283]], "relaxed_in": "r²SCAN+rVV10", "starting_structure": "a calculated one from the Materials Project"}, "values": {"refractive_index_at_long_wavelengths": 2.54, "electronic_permittivity": 6.43, "refractive_index_at_589_nm": 2.84, "refractive_index_at_589_nm_by_polarisation": {"at 4° from c": 2.75, "nearly perpendicular to the bc plane": 2.8, "along b": 2.98}, "birefringence_at_long_wavelengths": 0.054, "birefringence_at_589_nm": 0.231, "abbe_number": null, "onset_of_direct_absorption_at_1_per_μm_eV": 2.08, "onset_above_band_gap_eV": 0.32, "onset_of_direct_absorption_at_10_per_μm_eV": 2.85, "direct_absorption_at_589_nm_per_μm": 1.4, "efficiency_of_an_ideal_solar_cell_0.5_μm_thick_by_direct_absorption_percent": 16.4}, "ground_state": {"method": "r²SCAN+rVV10", "program": "dft", "energy_above_hull_meV_per_atom": 0, "magnetic_order": "none"}, "notes_on_the_results": {"notes": ["Every transition is moved up by 0.52 eV, which makes the least direct gap 1.88 eV, as in HSE06. The band gap in HSE06 is 1.77 eV, and without phonons nothing is absorbed between the two.", "The transition across r²SCAN+rVV10's least direct gap, at a point near k = (0.27, 0, −0.47), is forbidden or nearly so: its Kane energy 2|p|²/m is under 0.01 eV. The first transition at that point whose mean Kane energy is 1 eV or more lies 0.86 eV higher.", "Some polarisation reaches 1 per μm at 2.04 eV, and at 2.63 eV all of them do, a spread of 0.59 eV. The first polarisation lies along b and the last at 57° from c, 90° apart.", "Up to 9 eV, the mean ε₂, smoothed, has peaks of 8.0 at 5.1 eV and 7.6 at 6.2 eV.", "Light of 589 nm lies above the direct gap, so the index there is the real part of a complex one, which we haven't tested and which can change fast with the wavelength. The mean index rises by 0.2630 from 656 to 486 nm, for an Abbe number of 7.0, which doesn't count, since the crystal absorbs at or near those wavelengths.", "Sunlight (AM1.5G) offers 20.6 mA/cm² above the band gap of 1.77 eV, of which a film 500 nm thick on a mirror, with no reflection at its front, absorbs 12.3 by direct transitions. With only the radiative loss of a perfect absorber with that gap, a film's efficiency would be 16.4%."]}, "run_times": {"this_property": ["HSE06 single point with band energies (12 atoms, 48 k-points, bands at 6 k-points): 47 s on 16 vCPUs (AMD EPYC).", "r²SCAN+rVV10 single point with independent-particle optics, 2 runs (12 atoms, 60 k-points): 37 s (1 k-point for the optics, 19 empty bands) and 18 min (58 empty bands) on 4 vCPUs (AMD EPYC).", "Together these used 86 vCPU-minutes."]}}